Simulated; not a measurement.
{"title": "Diffusion of N through PtAl₂, as an interstitial", "series": ["Light impurities in PtAl₂, between the sites", "N in intermetallic compounds, between the sites"], "method": "Plane-wave PAW DFT in VASP 6.6.1, in a neutral periodic cell of the ideal crystal, of fixed size, with no spin–orbit coupling. The supercells have no spin, though PBEsol tested the guest's main structures for a moment. The learned potentials PET-OMat-S 1.0 and PET-MAD-S 1.6 proposed structures and shaped the optimiser's steps, and give none of the values. r²SCAN relaxed them with quicker settings: a coarse 2×2×2 k-mesh, a smearing of 0.2 eV, a cutoff of 400 eV, and softer PAW datasets, some with fewer semicore shells. Those also gave the guest's force constants, by central differences with the host held still. Its final energies are single points at 500 eV, with the recommended or harder datasets, on a 5×5×5 mesh in the coarse mesh's density (Harris's energy), extrapolated from a smearing of 0.1 eV to none. For those each structure was given any symmetry that it had within 0.1 Å, and stretched to those datasets' lattice, which was relaxed at 800 eV. r²SCAN+rVV10, PBEsol and RPBE gave single points at those structures on the coarse mesh, stretched to each one's own lattice (for r²SCAN+rVV10 only to first order, by the pressure), and take r²SCAN's correction for the mesh and its force constants. Each relaxed its own gases and elements.", "search": "Between them the potentials found 13 forms and tried 89 paths. r²SCAN's runs on those that could matter numbered 24 for single points, 3 for relaxations and 7 for searches for saddles. Each new saddle that converged was followed down to its ends. Twenty random cases were searched again, harder and from another seed but with the same potentials. They gave no path that was over 0.02 eV (1%) lower. The guest may push out a host atom that stays near, but the crystal has no other defect. In a real film, grain boundaries are often much faster than the lattice.", "definitions": "A migration barrier is the highest saddle of the lowest path found on which the guest can travel without end in those directions, over its lowest form. Directions are on the conventional cell's three axes. The diffusivity is a lone interstitial's, from harmonic transition-state theory for each hop found, summed over the crystal's network of them. It counts only the guest's own vibrations, and leaves out the host's, tunnelling, recrossing, expansion, melting and changes of phase. The theory fails where a barrier is under a few kT, and an error of 0.1 eV is 0.75 decades at 400 °C. The activation energy and D₀ are those of the tangent to ln D against 1/kT. The permeability is the interstitials' steady flux times a film's thickness, with 1 bar of each named gas on one side and no guest on the other. It assumes a dilute solution, surfaces in equilibrium with the gases, and that no compound of the guest forms, so under a reactive gas it's only a coefficient, to be scaled down to the guest's real activity. A relaxation volume is the defect's swelling of the crystal at a fixed shape: the rise in the cell's pressure times its volume, over the bulk modulus for an even scaling of the perfect crystal. A free crystal's can differ much where the crystal is anisotropic or its atoms shift under pressure, and a small one even in sign. The strain energy is roughly what the even swelling would release, and hasn't been taken off.", "known_errors": "The main method was set against measurements of B, C, N or O in compounds: 1 of its activation energies was off by 8% (0.17 eV too high). That had too few cases for a verdict. Any other quantity here is unchecked. In tests, a still finer mesh moved barriers by up to 0.04 eV (3%) in eight cases, harder datasets at 600 eV by up to 0.01 eV (1%) in six, and a self-consistent density by as much in five. The fine mesh's own correction can be 0.2 eV (about 10%), so the path that the coarse one chose may not be quite the lowest. The cell's size wasn't tested. Relaxation volumes come from the coarse mesh, and were up to 12% off for five interstitials, and probably about 20% for copper's vacancy, though one doubtful test gave 50%. A hop that seemed to lie well under the highest had only one single point, which can miss its top.", "doubts": ["Some of these results are doubtful; see the notes after them."], "host": {"name": "PtAl₂", "structure": "fluorite", "space_group": "Fm-3m (225)", "r²SCAN lattice constants, Å": [5.902, 5.902, 5.902], "r²SCAN bulk modulus, under a uniform stretch with no relaxation, GPa": 143, "supercell": "96 sites, about 12 Å or more from their images", "formation energy, eV per atom": {"r²SCAN": -0.98, "r²SCAN+rVV10": -0.95, "PBEsol": -0.87, "RPBE": -0.89}, "r²SCAN mean Bader charges, e": {"Pt": -3.83, "Al": 1.91}}, "traps": "In r²SCAN, the Pt vacancy binds this guest by 1.84 eV. Such traps lower the effective diffusivity, but not the steady permeation by interstitials.", "values": {"migration barrier in all three dimensions, eV": {"static": {"r²SCAN": 1.42, "r²SCAN+rVV10": 1.48, "PBEsol": 1.36, "RPBE": 1.07}, "with zero-point energies": {"r²SCAN": 1.4, "r²SCAN+rVV10": 1.47, "PBEsol": 1.34, "RPBE": 1.05}}, "agreement": "r²SCAN, r²SCAN+rVV10, PBEsol and RPBE put the lowest static barrier from 1.07 to 1.48 eV, a spread of 29% of r²SCAN's value.", "diffusivity": {"log₁₀ D, with D in m²/s": {"100 °C": {"r²SCAN": -25.7, "r²SCAN+rVV10": -26.6, "PBEsol": -25.0, "RPBE": -21.2}, "400 °C": {"r²SCAN": -17.3, "r²SCAN+rVV10": -17.8, "PBEsol": -17.0, "RPBE": -14.9}, "800 °C": {"r²SCAN": -13.4, "r²SCAN+rVV10": -13.7, "PBEsol": -13.3, "RPBE": -11.9}}, "activation energy at 400 °C, eV": {"r²SCAN": 1.39, "r²SCAN+rVV10": 1.45, "PBEsol": 1.33, "RPBE": 1.05}, "log₁₀ D₀ at 400 °C, with D₀ in m²/s": {"r²SCAN": -6.8, "r²SCAN+rVV10": -6.9, "PBEsol": -7.0, "RPBE": -7.0}}, "log₁₀ of the permeability, in atoms m⁻¹ s⁻¹": {"under N₂": {"100 °C": {"r²SCAN": -5.0, "r²SCAN+rVV10": -3.8, "PBEsol": -3.1, "RPBE": -8.3}, "400 °C": {"r²SCAN": 5.4, "r²SCAN+rVV10": 6.1, "PBEsol": 6.4, "RPBE": 3.6}, "800 °C": {"r²SCAN": 10.3, "r²SCAN+rVV10": 10.7, "PBEsol": 11.0, "RPBE": 9.2}}, "under NH₃ and H₂": {"100 °C": {"r²SCAN": -8.3, "r²SCAN+rVV10": -7.2, "PBEsol": -9.7, "RPBE": -9.4}, "400 °C": {"r²SCAN": 6.1, "r²SCAN+rVV10": 6.8, "PBEsol": 5.4, "RPBE": 5.5}, "800 °C": {"r²SCAN": 13.1, "r²SCAN+rVV10": 13.5, "PBEsol": 12.6, "RPBE": 12.7}}}}, "the lowest form, in r²SCAN": {"form": "The guest lies 1.03 Å from the nearest site, which is one of Pt. Site with no atom of its own within 0.7 Å: Pt (1.0 Å from the guest). An atom of Pt (3.9 Å from the guest) lies off the sites, or shares one.", "guest's nearest atoms' distances, Å": {"Al": [1.97, 1.97, 1.97, 1.97]}, "guest's Bader charge, e": -2.42, "guest's Bader volume, Å³": 19.3, "quanta of the guest's vibrations, meV": [42, 61, 61], "relaxation volume, Å³": 0.6, "strain energy of the fixed cell, eV": 0.0, "atoms around the guest (x y z from it, Å)": "Al 1.35 0.48 1.35; Al -1.35 0.48 1.35; Al 1.35 0.48 -1.35; Al -1.35 0.48 -1.35; Al 1.56 -2.59 1.56; Al -1.56 -2.59 1.56; Al 1.56 -2.59 -1.56; Al -1.56 -2.59 -1.56"}, "the highest saddle for travel in all three dimensions, in r²SCAN": {"on a hop in which": "the guest moves 1.44 Å", "form": "The guest lies 1.6 Å from the nearest site, which is one of Al.", "guest's nearest atoms' distances, Å": {"Al": [1.81, 1.81], "Pt": [2.15]}, "guest's Bader charge, e": -1.78, "guest's Bader volume, Å³": 14.3, "quanta of the guest's vibrations across the path, meV": [37, 92], "relaxation volume, Å³": 8.9, "strain energy of the fixed cell, eV": 0.02, "atoms around the guest (x y z from it, Å)": "Al -0.67 0.09 1.68; Al -0.67 0.09 -1.68; Pt 1.01 1.90 0.00; Pt -2.14 -1.36 0.00; Al 2.33 0.16 1.48; Al 2.33 0.16 -1.48; Al -0.58 -2.79 1.50; Al -0.58 -2.79 -1.50; Pt 0.89 -1.30 -3.04; Pt 0.89 -1.30 3.04"}, "path": {"about": "These hops can be repeated without end, with any steps between forms that differ by under 0.35 Å, which are taken to have no barrier and aren't listed. Energies here are r²SCAN's with the quicker settings, which can be 0.1 eV or more off, over form A, which is the lowest. A form with no energy wasn't fully relaxed in DFT, and its shape may be a learned potential's.", "forms": {"A": {"energy, eV": 0.0, "form": "The guest lies 1.03 Å from the nearest site, which is one of Pt. Site with no atom of its own within 0.7 Å: Pt (1.0 Å from the guest). An atom of Pt (3.9 Å from the guest) lies off the sites, or shares one.", "guest's nearest atoms' distances, Å": {"Al": [1.97, 1.97, 1.97, 1.97]}}, "B": {"energy, eV": 1.02, "form": "The guest lies 1.47 Å from the nearest site, which is one of Pt.", "guest's nearest atoms' distances, Å": {"Al": [2.0, 2.0, 2.0, 2.0], "Pt": [2.06]}}, "C": {"energy, eV": null, "form": "The guest lies 1.47 Å from the nearest site, which is one of Al.", "guest's nearest atoms' distances, Å": {"Al": [1.77, 1.77], "Pt": [2.21, 2.22]}}}, "hops": [{"from": "A", "to": "B", "in which": "an atom of Pt moves 2.27 Å", "top, eV": 1.5}, {"from": "B", "to": "C", "in which": "the guest moves 1.44 Å", "top, eV": 1.58}, {"from": "C", "to": "B", "in which": "the guest moves 1.44 Å", "top, eV": 1.58}, {"from": "B", "to": "A", "in which": "an atom of Pt moves 2.27 Å", "top, eV": 1.5}]}, "notes_on_the_results": {"doubts": ["In the lowest interstitial at least one of the host's atoms has left its own site, which may take a high barrier. The values assume that such an atom stays near, though it may go off altogether and leave the guest with a vacancy. By the quicker settings, the guest in the undisturbed crystal lies about 1.0 eV higher, and would have a higher solution energy, a stronger binding to vacancies and perhaps a lower barrier, by up to that much."]}, "run_times": ["a perfect crystal, relaxed in r²SCAN in VASP, 4 runs (1 to 3 atoms): 50 to 246 s each on 32 vCPUs (AMD EPYC).", "a perfect crystal, relaxed in PBEsol in VASP, 3 runs (1 to 3 atoms): 27 to 56 s each on 32 vCPUs (AMD EPYC).", "a perfect crystal, relaxed in RPBE in VASP, 3 runs (1 to 3 atoms): 27 to 145 s each on 32 vCPUs (AMD EPYC).", "a perfect crystal, relaxed in r²SCAN+rVV10 in VASP, 3 runs (1 to 3 atoms): 52 to 120 s each on 32 vCPUs (AMD EPYC).", "a reference gas, relaxed in r²SCAN in VASP, with its vibrations, 3 runs (2 to 4 atoms): 197 to 542 s each on 16 vCPUs (AMD EPYC).", "a reference gas, relaxed in PBEsol in VASP, with its vibrations, 3 runs (2 to 4 atoms): 131 to 211 s each on 16 vCPUs (AMD EPYC).", "a reference gas, relaxed in RPBE in VASP, with its vibrations, 3 runs (2 to 4 atoms): 90 to 210 s each on 16 vCPUs (AMD EPYC).", "a reference gas, relaxed in r²SCAN+rVV10 in VASP, with its vibrations, 3 runs (2 to 4 atoms): 550 to 1,448 s each on 16 vCPUs (AMD EPYC).", "single points in r²SCAN and r²SCAN+rVV10 in VASP, with Bader charges by critic2, and r²SCAN's levels on the fine mesh, 7 runs (96 to 97 atoms): 1,007 to 2,836 s each on 32 vCPUs (AMD EPYC, Intel Xeon).", "a PBEsol single point in VASP, on the coarse mesh, 7 runs (96 to 97 atoms): 293 to 534 s each on 16 vCPUs (AMD EPYC, Intel Xeon).", "a RPBE single point in VASP, on the coarse mesh, 7 runs (96 to 97 atoms): 304 to 597 s each on 16 vCPUs (AMD EPYC, Intel Xeon).", "a search for forms and paths with the learned potential PET-OMat-S 1.0, which only proposes structures (97 atoms): 627 s on 8 vCPUs (AMD EPYC).", "a search for forms and paths with the learned potential PET-MAD-S 1.6, which only proposes structures (97 atoms): 1,060 s on 8 vCPUs (AMD EPYC).", "the choice of the next runs, with any further paths from the learned potential PET-OMat-S 1.0, 9 runs: 3 to 48 s each on 4 vCPUs (AMD EPYC, Intel Xeon).", "a r²SCAN single point in VASP, to screen a proposed structure, 24 runs (97 atoms): 246 to 664 s each on 16 vCPUs (AMD EPYC, Intel Xeon).", "a r²SCAN relaxation in VASP, with the guest's force constants, 3 runs (97 atoms): 954 to 1,489 s each on 32 vCPUs (AMD EPYC, Intel Xeon).", "a r²SCAN search for a saddle in VASP, with the guest's force constants and a descent to its ends, 6 runs (97 atoms): 482 to 3,809 s each on 32 vCPUs (AMD EPYC).", "a r²SCAN search for a saddle in VASP, from an elastic band, with the guest's force constants and a descent to its ends (97 atoms): 5,402 s on 32 vCPUs (AMD EPYC).", "PBEsol single points in VASP, with and without spin, 2 runs (97 atoms): 917 to 984 s each on 16 vCPUs (AMD EPYC)."]}